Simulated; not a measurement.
{"formula": "Y6SeO12", "space_group": "R-3", "property": "point defect", "of": {"defect": "O vacancy", "site": ["O", "18f", 0.0436, 0.1772, 0.8925]}, "method": {"name": "HSE06 supercell at one k-point, with the atoms held where r²SCAN left them after a search in PBEsol, and corrected for its size", "program": "VASP 6.6.1, with our DFT code for the band gap and the permittivities, and pydefect 0.10.1 for the correction", "known_error": "Seven anion vacancies' levels were 0.5 eV from measured ones on average."}, "notes": ["The remaining notes are on the crystal's structure and ground state.", "The gap in r²SCAN is typically 20 to 30% too narrow, by our tests."], "caution": "Some of these results are doubtful; see the notes after them.", "structure": {"cell": {"a": 9.664, "c": 9.29}, "sites": [["Y", "18f", 0.045, 0.2554, 0.6456], ["Se", "3a", 0, 0, 0], ["O", "18f", 0.0337, 0.2266, 0.4033], ["O", "18f", 0.0436, 0.1772, 0.8925]], "relaxed_in": "r²SCAN", "starting_structure": "a guess, made by putting other elements into another crystal's structure, and relaxing or resizing it with learned potentials"}, "values": {"host_band_gap_eV": 3.92, "stable_charges": [2, 0], "further_charges_may_be_stable": true, "transition_levels": [{"charges": "+2/0", "above_valence_band_eV": 1.88, "below_conduction_band_eV": 2.04}]}, "ground_state": {"method": "r²SCAN", "program": "our DFT code", "energy_above_hull_meV_per_atom": 8, "magnetic_order": "none"}, "notes_on_the_results": {"notes": ["Charges from +2 to 0 were calculated, in a supercell of 76 atoms whose images lie 9.7 Å apart. There, at one mean-value k-point, away from Γ, VASP relaxed six defect structures with PBEsol, and then, with r²SCAN, the best at each charge that the defect held. A relaxation stops, often at its first step in the second functional, once it is predicted to gain under 4 meV more in the first or 8 meV in the second, and that gain is counted. One that runs out of steps may have up to 50 meV left. The size correction (after Kumagai and Oba) uses a static permittivity of 14.3 to 15.6 by axis. Of two sites it is on the one that is lowest at a charge of +2, by 0.07 eV in PBEsol. Its other charges were started only there, and on another site its levels may differ.", "VASP then ran HSE06 on three of the defect's structures and on the perfect cell, with the atoms held. Those are the states that were stable in r²SCAN or might become so, and the hybrid hasn't tested any other charge. The valence-band top is the perfect cell's highest level, moved by r²SCAN's step from its k-point to the true top, and the gap of 3.9 eV is HSE06's by our DFT code.", "As the Fermi level rises through the gap, the defect's charge goes from +2 to 0. (+2/0) lies 1.88 eV above the valence-band top and 2.04 eV below the conduction-band bottom. It takes more than one electron at once, but there the charge +1 lies 0.09 eV higher, so near that a negative U isn't shown. No negative state was found to be stable in the gap.", "Counting from the valence-band top, the study from r²SCAN's energies, in the same gap, has (+2/+1) at 1.78 eV; (+1/0) at 1.79 eV.", "At a charge of +2, its nearest Se (at first 1.84 Å away) moves about 0.25 Å outwards. At a charge of 0, its nearest Se (at first 1.84 Å away) moves by under 0.05 Å on average.", "At a charge of +1, HSE06 leaves a force of 0.8 eV/Å, net of any in the perfect cell, on an atom of a localised state that misses being stable by 0.09 eV, so that state might gain up to some tenths of an eV by relaxing.", "No run was made at a negative charge, since the search stops where PBEsol shows no level of the defect's own for more electrons, so such a state isn't ruled out.", "HSE06 often makes so wide a gap too narrow, by a few tenths of an eV or, in the widest, by over 2 eV, so levels may lie further from one edge or both than is given, and one just inside the true gap may be missed."]}, "run_times": {"this_property": ["Our DFT code, r²SCAN single point (19 atoms, 54 k-points): 7 s on 4 vCPUs (Intel Xeon).", "Our DFT code, HSE06 single point with band energies (19 atoms, 54 k-points, bands at 1 k-point): 68 s on 16 vCPUs (Intel Xeon).", "Our DFT code, r²SCAN single point with band energies (19 atoms, 100 k-points, bands at 4 k-points): 12 s on 4 vCPUs (Intel Xeon).", "Our DFT code, r²SCAN DFPT Γ-point phonons, permittivity and Born charges with their ground state (19 atoms, 81 k-points, further k-points of its own for the field's response): 54 s on 16 vCPUs (AMD EPYC).", "pydefect, finite-size charge corrections, 9 runs: 2 to 3 s each on 4 vCPUs, summing to 24 s.", "Its runs, timed or not, include those on the perfect crystal, and the semilocal search for the defect's structures."]}}